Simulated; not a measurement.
{"formula": "Hf6N5", "space_group": "C2/m", "property": "Bader charges", "method": {"name": "r²SCAN, with Bader's analysis of the density", "program": "our DFT code", "known_error": "In our tests on over 100 crystals, our DFT code's and VASP's mean charges of an element differed by 0.01 e in the median, and by about 0.3 e at most, in perchlorates, where our DFT code's match a calculation with all the electrons."}, "notes": ["Sites are numbered by element in the order of the structure's list, and are given only where an element's atoms differ by 0.05 e or more.", "A Bader charge is not an oxidation state: in a salt it's usually smaller, and in an alloy it also counts how the atoms share the space.", "Our own script averages the atoms' charges, and gives any maximum of the density on a bond between two like atoms of a non-metal or metalloid to those atoms.", "Electrons between the atoms, as in an electride, count as an atom's unless the density has a maximum there.", "The values leave out spin–orbit coupling."], "structure": {"cell": {"a": 5.546, "b": 9.589, "c": 5.539, "beta": 109.67}, "sites": [["Hf", "4i", 0.2456, 0, 0.7535], ["Hf", "8j", 0.2481, 0.1703, 0.2484], ["N", "2a", 0, 0, 0], ["N", "4g", 0, 0.332, 0], ["N", "4h", 0, 0.1642, 0.5]], "relaxed_in": "r²SCAN", "starting_structure": "a calculated one, made by putting other elements into a structure from the Materials Project or the Crystallography Open Database and relaxing it with the learned potential PET-OMat"}, "values": {"mean_charges_e": {"Hf": 1.68, "N": -2.02}, "charges_of_unlike_sites_e": {"Hf1": 1.73, "Hf2": 1.66}, "mean_basin_volumes_Å3": {"Hf": 13.1, "N": 12.0}}, "ground_state": {"method": "r²SCAN", "program": "our DFT code", "energy_above_hull_meV_per_atom": 39, "magnetic_order": "none"}, "run_times": {"this_property": ["Our DFT code, r²SCAN single point with Bader charges (11 atoms, 9×9×9 k-mesh): 19 s on 16 vCPUs (AMD EPYC)."]}}